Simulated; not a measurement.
{"material": "amorphous Al₅₁Si₃₉K₁₀ oxide", "family": "silicate glasses and oxynitrides", "design": {"base": "Al", "second": "K", "second_percent": 10, "third": "Si", "third_percent": 39, "fourth": null, "fourth_percent": 0, "nitrogen": 0}, "nominal_atomic_percent": {"Al": 19.65, "K": 3.85, "O": 61.46, "Si": 15.03}, "method": "One cell of this glass, which learned potentials quenched from the melt and DFT then relaxed. One cell's values scatter about the glass's. Springs kept the hot anions from pairing. So fast a quench leaves more disorder than a real glass has, and the composition may really crystallise or unmix. VASP then calculated the cells in r²SCAN+rVV10 at one k-point, without spin. A cell counts as relaxed if no force is over 0.15 eV/Å. A learned potential proposes how the ions follow a strain or a field, and directions in which it slides are pinned. That can leave one cell's modulus a fifth too high. The moduli are Voigt's averages, an upper bound. Neighbours are counted within 1.32 times the cation's usual distance to its three nearest anions, and their means are over the cations. The mean bond length averages each kind of bond's median. The formation energy is from the elements' crystals and molecules, whose runs had their own cutoff and k-meshes, with no correction. The electrons' responses are plain r²SCAN's. The spectrum is of independent electrons on a finer mesh, with the empty bands raised by HSE06's shift. Tauc's line is fitted where α is 30,000 to 200,000 per cm, and no gap is given where it ends well below the cells' lowest transitions. The index is at 633 nm, from ε∞ in a finite field, with that spectrum's dispersion.", "check_against_measurements": {"summary": "Against measurements on dense films and bulk glasses of oxides and oxynitrides, this method's mean error, and its root-mean-square error in a change, were: density 1% low and 5% (45 cases); Young's modulus 18% low and 21% (29 cases); index 1% high and 3% (34 cases); dielectric constant κ 3% low and 37% (76 cases); Tauc gap 13% low and 23% (31 cases, and 1 with no value). Over amorphous materials of all sorts, they were 1% high and 2% for 50 bond lengths, and 1% high and 13% for 53 coordination numbers. No formation energy or thermal conductivity was compared.", "properties": {"density": {"bar": "met", "least_change_taken_as_resolved": "12%"}, "Young's modulus": {"bar": "missed, with an error in a change of 21% (23% among films), against a bar of 11% and 64% for predicting no change", "least_change_taken_as_resolved": "26%"}, "refractive index": {"bar": "missed, with an error in a change of 4.1% among films, against a bar of 3.5% and 19% for predicting no change", "least_change_taken_as_resolved": "7%"}, "dielectric constant κ": {"bar": "missed, with an error in a change of 37% (45% among films), against a bar of 15% and 90% for predicting no change", "least_change_taken_as_resolved": "45%"}, "Tauc gap": {"bar": "missed, with an error in a change of 23%, against a bar of 9% and 39% for predicting no change", "least_change_taken_as_resolved": "26%"}, "mean bond length": {"bar": "missed, with an error in a change of 2.7% among films, against a bar of 2% and 22% for predicting no change", "least_change_taken_as_resolved": "4%"}, "mean coordination number": {"bar": "missed, with an error in a change of 13% (15% among films), against a bar of 10% and 69% for predicting no change", "least_change_taken_as_resolved": "17%"}}}, "atoms_in_the_cell": {"Al": 20, "K": 4, "O": 62, "Si": 15}, "density_g_per_cm3": 2.4, "youngs_modulus_gpa": 63.123, "mean_coordination": 4.282, "mean_bond_length_angstrom": 1.883, "formation_energy_ev_per_atom": -3.041, "static_dielectric_constant": 5.543, "refractive_index": 1.515, "tauc_gap_ev": 6.054, "bulk_modulus_gpa": 44.32, "shear_modulus_gpa": 24.997, "electronic_dielectric_constant": 2.265, "hse06_gap_between_levels_at_gamma_ev": 4.89, "failures": [], "structure_from_the_learned_potential": {"cubic_cell_side_angstrom": 11.344, "positions_angstrom": {"Al": [[8.915, 2.979, 0.706], [3.826, 9.607, 9.395], [1.934, 2.442, 10.413], [3.464, 4.596, 10.929], [3.286, 5.916, 5.732], [9.95, 0.104, 11.014], [5.87, 7.641, 2.094], [1.974, 1.432, 3.654], [8.558, 2.495, 6.296], [0.012, 5.891, 5.298], [8.935, 11.177, 4.289], [8.265, 6.666, 1.185], [3.153, 9.736, 2.457], [0.399, 10.563, 3.436], [10.13, 2.38, 9.352], [4.567, 3.555, 4.034], [0.603, 5.99, 0.011], [1.543, 7.932, 4.215], [3.919, 2.455, 1.68], [10.636, 1.806, 2.402]], "K": [[7.869, 6.462, 4.805], [1.479, 7.257, 8.2], [9.909, 8.606, 9.484], [6.748, 0.384, 9.153]], "O": [[9.756, 3.417, 2.266], [2.389, 8.765, 1.009], [11.15, 5.197, 6.865], [1.229, 1.209, 5.208], [8.535, 1.252, 5.158], [8.665, 6.292, 10.894], [5.1, 3.748, 2.267], [2.392, 0.862, 9.966], [0.966, 2.03, 2.412], [3.825, 5.005, 4.42], [0.174, 7.68, 0.154], [0.793, 0.461, 7.867], [6.793, 10.85, 0.624], [7.19, 2.462, 7.356], [5.755, 7.893, 3.791], [2.85, 3.186, 0.484], [4.869, 9.896, 5.327], [4.225, 7.378, 5.935], [5.516, 0.698, 6.659], [0.093, 9.786, 1.91], [9.149, 10.024, 0.336], [4.759, 9.944, 1.913], [2.141, 11.015, 3.118], [10.368, 7.315, 5.061], [11.076, 5.628, 9.91], [4.779, 9.897, 7.971], [3.189, 8.574, 3.823], [3.033, 0.029, 6.579], [4.637, 10.499, 10.633], [10.94, 8.729, 7.233], [9.378, 9.787, 5.23], [7.464, 8.316, 1.459], [0.29, 2.621, 10.117], [0.574, 9.348, 4.736], [8.993, 5.333, 8.409], [0.204, 4.965, 1.292], [3.08, 5.102, 7.246], [9.362, 6.047, 2.345], [2.136, 9.806, 9.055], [5.639, 2.937, 5.211], [7.302, 3.521, 0.904], [2.201, 2.554, 7.2], [6.668, 5.959, 1.741], [2.865, 3.784, 9.456], [9.713, 1.389, 0.922], [10.463, 0.407, 3.488], [0.972, 7.436, 2.67], [4.698, 3.011, 7.718], [2.46, 6.093, 11.27], [3.748, 7.965, 10.056], [0.083, 10.861, 10.315], [5.137, 4.768, 11.229], [8.812, 4.241, 5.918], [3.492, 2.254, 3.395], [4.45, 7.268, 1.227], [11.153, 4.837, 3.963], [1.661, 6.618, 5.342], [9.291, 3.705, 10.45], [9.881, 2.911, 7.668], [9.188, 0.987, 9.72], [4.706, 1.106, 1.046], [8.091, 10.525, 2.883]], "Si": [[1.314, 11.162, 9.32], [1.778, 1.05, 6.714], [10.547, 8.808, 5.728], [3.214, 3.629, 7.829], [4.526, 10.775, 6.659], [5.182, 10.969, 0.7], [6.079, 4.5, 1.162], [9.753, 4.517, 7.203], [9.499, 5.279, 9.952], [4.592, 8.406, 4.785], [5.751, 2.31, 6.683], [10.519, 4.905, 2.515], [0.732, 8.428, 1.432], [3.319, 7.562, 0.172], [7.946, 9.997, 1.397]]}}, "structure_relaxed_by_dft": {"cubic_cell_side_angstrom": 11.343, "positions_angstrom": {"Al": [[8.91, 2.968, 0.701], [3.824, 9.607, 9.403], [1.939, 2.445, 10.413], [3.462, 4.6, 10.924], [3.278, 5.921, 5.729], [9.94, 0.094, 11.014], [5.872, 7.631, 2.098], [1.972, 1.431, 3.647], [8.563, 2.496, 6.304], [0.013, 5.884, 5.299], [8.932, 11.179, 4.292], [8.265, 6.668, 1.186], [3.149, 9.745, 2.455], [0.39, 10.558, 3.435], [10.128, 2.37, 9.349], [4.563, 3.563, 4.025], [0.606, 5.988, 0.009], [1.55, 7.926, 4.211], [3.911, 2.462, 1.682], [10.634, 1.8, 2.397]], "K": [[7.854, 6.439, 4.812], [1.49, 7.262, 8.2], [9.907, 8.598, 9.481], [6.721, 0.412, 9.167]], "O": [[9.757, 3.41, 2.261], [2.391, 8.763, 1.011], [11.165, 5.183, 6.865], [1.221, 1.218, 5.201], [8.533, 1.257, 5.161], [8.667, 6.278, 10.898], [5.101, 3.749, 2.266], [2.399, 0.866, 9.956], [0.968, 2.023, 2.395], [3.821, 5.014, 4.412], [0.174, 7.676, 0.15], [0.791, 0.456, 7.861], [6.796, 10.854, 0.632], [7.192, 2.48, 7.359], [5.749, 7.883, 3.796], [2.85, 3.191, 0.481], [4.877, 9.9, 5.329], [4.208, 7.387, 5.939], [5.514, 0.712, 6.659], [0.092, 9.784, 1.908], [9.148, 10.008, 0.334], [4.758, 9.953, 1.929], [2.13, 11.016, 3.118], [10.36, 7.305, 5.075], [11.081, 5.625, 9.903], [4.773, 9.911, 7.978], [3.186, 8.581, 3.822], [3.03, 0.031, 6.566], [4.631, 10.487, 10.65], [10.953, 8.734, 7.235], [9.386, 9.794, 5.236], [7.457, 8.314, 1.462], [0.298, 2.613, 10.093], [0.571, 9.333, 4.726], [8.997, 5.324, 8.406], [0.205, 4.958, 1.284], [3.077, 5.101, 7.237], [9.366, 6.046, 2.342], [2.134, 9.799, 9.058], [5.633, 2.954, 5.213], [7.305, 3.527, 0.893], [2.198, 2.553, 7.196], [6.671, 5.957, 1.742], [2.86, 3.786, 9.455], [9.712, 1.38, 0.921], [10.46, 0.408, 3.489], [0.972, 7.431, 2.668], [4.695, 3.013, 7.727], [2.46, 6.097, 11.272], [3.75, 7.962, 10.053], [0.082, 10.865, 10.318], [5.134, 4.773, 11.225], [8.824, 4.236, 5.913], [3.489, 2.26, 3.399], [4.453, 7.266, 1.233], [11.161, 4.832, 3.961], [1.657, 6.616, 5.339], [9.303, 3.695, 10.448], [9.881, 2.901, 7.668], [9.178, 0.983, 9.721], [4.708, 1.117, 1.048], [8.102, 10.511, 2.887]], "Si": [[1.313, 11.16, 9.318], [1.772, 1.05, 6.707], [10.551, 8.806, 5.728], [3.208, 3.631, 7.832], [4.527, 10.783, 6.659], [5.182, 10.972, 0.713], [6.08, 4.502, 1.158], [9.764, 4.51, 7.202], [9.503, 5.269, 9.952], [4.587, 8.411, 4.783], [5.751, 2.323, 6.685], [10.52, 4.897, 2.511], [0.733, 8.426, 1.429], [3.323, 7.561, 0.175], [7.945, 9.986, 1.399]]}}, "run_times": ["melt and quench on the learned potential PET-MAD-S 1.6 (with VASP's single points, to correct its pressure), 6 runs (101 to 104 atoms): 5,932 to 6,750 s each on 4 vCPUs (AMD EPYC).", "r²SCAN+rVV10 relaxation in VASP, 6 runs (101 to 104 atoms): 193 to 477 s each on 16 vCPUs (AMD EPYC, Intel Xeon).", "r²SCAN response to a field in VASP, 4 runs (101 to 104 atoms): 708 to 1,180 s each on 16 vCPUs (AMD EPYC, Intel Xeon).", "r²SCAN+rVV10 force constants in VASP, 4 runs (101 to 104 atoms): 674 to 743 s each on 16 vCPUs (AMD EPYC).", "r²SCAN+rVV10 elastic constants in VASP, 6 runs (101 to 104 atoms): 745 to 1,113 s each on 16 vCPUs (AMD EPYC, Intel Xeon).", "HSE06 levels in VASP, 4 runs (101 to 104 atoms): 134 to 167 s each on 16 vCPUs (AMD EPYC, Intel Xeon).", "r²SCAN optical spectrum in VASP, 4 runs (101 to 104 atoms): 365 to 860 s each on 16 vCPUs (AMD EPYC, Intel Xeon).", "r²SCAN response to a field in VASP (again, by damped steps, as the Born charges had missed their sum rule) (101 atoms): 2,609 s on 16 vCPUs (AMD EPYC)."]}